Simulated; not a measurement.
{"formula": "Pd8Au2Te", "space_group": "Immm", "property": "electric field gradients and quadrupole couplings", "method": {"name": "r²SCAN", "program": "our DFT code", "known_error": "These runs use's own PAW data, which differ from the ground state's."}, "notes": ["The gradients are for atoms at rest. Vzz is the tensor's principal value of largest size. A coupling is the size of eQVzz/h, for the isotope's tabulated quadrupole moment Q (Stone, IAEA, INDC(NDS)-0833, 2021). A site's number counts its element's sites in the structure's order.", "Spin–orbit coupling is left out, which can move the gradients at and beside Au and Te. In our tests it moved some heavy elements' by next to nothing, and Bi's in Bi₂Se₃ by over half."], "caution": "Some of these results are doubtful; see the notes after them.", "values": {"sites": {"Pd1": {"Vzz_1e21_V_per_m2": 6.74, "asymmetry": 0.75, "isotope": "105Pd", "quadrupole_coupling_size_MHz": 108, "highest_NQR_line_MHz": 29.7}, "Pd2": {"Vzz_1e21_V_per_m2": 2.81, "asymmetry": 0.0, "isotope": "105Pd", "quadrupole_coupling_size_MHz": 44.9, "highest_NQR_line_MHz": 13.5}, "Pd3": {"Vzz_1e21_V_per_m2": 6.5, "asymmetry": 0.08, "isotope": "105Pd", "quadrupole_coupling_size_MHz": 104, "highest_NQR_line_MHz": 31.1}, "Au": {"Vzz_1e21_V_per_m2": 1.6, "asymmetry": 0.68, "Vzz_axis": "along c", "isotope": "197Au", "quadrupole_coupling_size_MHz": 21.1, "highest_NQR_line_MHz": 11.3}, "Te": {"Vzz_1e21_V_per_m2": 15.6, "asymmetry": 0.25}}}, "structure": {"cell": {"a": 4.665, "b": 5.707, "c": 13.844}, "sites": [["Pd", "4g", 0, 0.2515, 0], ["Pd", "4i", 0, 0, 0.178], ["Pd", "8l", 0, 0.2458, 0.3483], ["Au", "4j", 0.5, 0, 0.3256], ["Te", "2b", 0, 0.5, 0.5]], "relaxed_in": "r²SCAN", "starting_structure": "a calculated one from the Alexandria database"}, "ground_state": {"method": "r²SCAN", "program": "our DFT code", "energy_above_hull_meV_per_atom": 44, "magnetic_order": "none"}, "notes_on_the_results": {"notes": ["At Au, a coarser mesh of k-points changes the gradient by 14%.", "By Löwdin's projections in our DFT code, Au's d orbitals hold 9.73 electrons, and dxy + dx²−y² − (dxz + dyz)/2 − dz² is −0.02, with z along the axis of Vzz. These counts move charge from anions to cations, so they compare only between sites with like neighbours, and to about 0.03 electron. A positive imbalance makes Vzz more positive, but uneven p orbitals, which aren't counted, often outweigh it.", "The gradient at Pd1, Pd2 and Pd3 is what is left of large parts that cancel. In our repeats of gradients over 0.3 × 10²¹ V/m² that passed our other checks, our DFT code's and VASP's sizes differed by over a quarter at 3 of 36 sites of Pd.", "The gradient at Au is less sure than the known error says. Those of linear gold(I) were 11 to 38% too small, and those of square-planar gold(III) up to 1.9 mm/s off, most of all where the measured one is near zero.", "At Pd1, Pd2, Pd3 and Te, a coarser mesh of k-points may change the gradient by up to a quarter, or by 0.04 × 10²¹ V/m² where it is small.", "The remaining notes are on the crystal's structure and ground state.", "Another structure of this formula, one from Alexandria in space group C2/m, lies 38 meV per atom below the crystal."]}, "run_times": {"this_property": ["Our DFT code, r²SCAN single point with electric field gradients (11 atoms, 1,125 k-points): 85 s on 4 vCPUs (Intel Xeon).", "Our DFT code, r²SCAN single point with electric field gradients on a coarser k-mesh as a check (11 atoms, 480 k-points): 44 s on 4 vCPUs (Intel Xeon).", "Our DFT code, r²SCAN single point (11 atoms, 480 k-points): 86 s on 4 vCPUs (Intel Xeon).", "Together these used 14 vCPU-minutes."]}}